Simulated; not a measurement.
{"formula": "C24H12Cl4O8S8", "space_group": "C2/m", "property": "band gap", "method": {"name": "HSE06, without phonons or spin–orbit coupling, but for the values that name the coupling", "program": "dft", "known_error": ""}, "notes": ["Coordinates of k are in the reciprocal axes of the conventional cell."], "structure": {"cell": {"a": 12.977, "b": 13.486, "c": 9.115, "beta": 118.06}, "sites": [["C", "4i", 0.033, 0, 0.1741], ["C", "4i", 0.3804, 0, 0.9235], ["C", "8j", 0.02, 0.0912, 0.094], ["C", "8j", 0.0612, 0.4091, 0.0392], ["C", "8j", 0.1338, 0.2661, 0.5219], ["C", "8j", 0.1526, 0.4484, 0.6042], ["C", "8j", 0.1498, 0.2666, 0.6789], ["H", "8j", 0.0811, 0.2675, 0.0925], ["H", "8j", 0.1192, 0.2013, 0.4441], ["H", "8j", 0.1532, 0.2015, 0.7503], ["O", "8j", 0.0396, 0.1737, 0.1651], ["O", "8j", 0.1245, 0.3248, 0.0784], ["S", "8j", 0.1339, 0.379, 0.4344], ["S", "8j", 0.1639, 0.3801, 0.7711], ["Cl", "4i", 0.0739, 0, 0.3847], ["Cl", "4i", 0.2292, 0, 0.822]], "relaxed_in": "r²SCAN+rVV10", "starting_structure": "a measured one from the Crystallography Open Database"}, "values": {"band_gap_eV": 0.8, "gap_type": "indirect", "valence_top_at": "zone-boundary point k = (0, 0, 0.5)", "conduction_bottom_at": "Γ", "least_direct_gap_eV": 0.84, "least_direct_gap_at": "Γ", "band_gap_with_spin_orbit_eV": 0.8}, "ground_state": {"method": "r²SCAN+rVV10", "program": "dft", "energy_above_hull_meV_per_atom": 311, "band_gap_eV": 0.5, "magnetic_order": "none"}, "notes_on_the_results": {"notes": ["Spin–orbit coupling doesn't change the gap in r²SCAN on this structure, and so is taken not to change HSE06's."]}, "run_times": {"this_property": ["HSE06 single point with band energies (56 atoms, 3×3×3 k-mesh, bands at 6 k-points): 83 s on 32 vCPUs (Intel Xeon).", "r²SCAN single point, 2 runs (56 atoms): 10 s (60 k-points) and 11 s (18 k-points) on 16 vCPUs.", "r²SCAN single point with band energies, 2 runs (56 atoms, 36 k-points): 13 s (bands at 20 k-points) and 68 s (bands at 88 k-points) on 16 vCPUs.", "r²SCAN+SOC single point with band energies (56 atoms, 3×3×3 k-mesh, with a search for the band edges over many further k-points): 29 s on 16 vCPUs (AMD EPYC).", "Together these used 79 vCPU-minutes.", "Of these, the runs added for a study of the band edges with spin–orbit coupling (methods run: r²SCAN, r²SCAN+SOC) used 35 vCPU-minutes.", "A calculation may also rest on runs that weren't added for it."]}}